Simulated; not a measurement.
{"formula": "FeSnSbO6", "space_group": "P4_2nm", "property": "orbital make-up of the electronic states", "method": {"name": "r²SCAN+U (U = 2.5 eV on Fe), with Löwdin's projections of the states", "program": "our DFT code", "known_error": "In our tests on eleven compounds of Cr to Ni, VASP's U, which acts on other orbitals than our DFT code's, gave the d states 1 to 9 points more of the valence edge, in one made the lowest empty state another band's, and moved the d states' centre up by up to 0.4 eV and the anion's p down by up to 0.6 in the five where those were compared, while another choice of orbitals often changes a share by 10 to 60% of itself."}, "notes": ["Our DFT code projects the states on free atoms' orbitals, made orthogonal by Löwdin's method, and our own script averages over energy, so counts and shares are approximate.", "A shell's centre is the mean energy of the middle 80% of its filled states, over all its element's atoms, and its marks are the means around their 10% and 90% points. Its count includes its share of the bonds, so a formally empty shell has one too.", "What a shell has below the lowest energy that is counted, as in the 2s bands of N, O and F, is left out, so its count can be short.", "Energies are from the valence-band top, and states are counted down to −12 eV, or −17 for Sn 5s and Sb 5s. A shell may have gaps between its marks, so its centre is a mean and needn't be a level. Weight in a distant band can pull a mark far out, and the centre too.", "The U lowers the filled states of the shell that it acts on and raises the empty ones, so these figures depend on its size.", "The shares of the highest filled and the lowest empty state are means over any states that are degenerate with them. Those within 0.3 eV can differ, since a flatter band nearby can outweigh that state.", "The rest of the states lies in shells that aren't named, such as most elements' outer s, or in no orbital, as between the atoms. Most metals' empty p shells aren't projected on, so their neighbours' counts and shares take in part of that weight.", "These states are calculated without spin–orbit coupling, which would split Sb 5p and Sn 5p.", "The remaining notes are on the crystal's structure and ground state.", "In our tests on oxides, the gap in r²SCAN with a U missed measured ones by 0.5 eV on average, and was about as often too wide as too narrow.", "r²SCAN+U can choose the wrong magnetic order, or give one to a crystal that really has none."], "values": {"filled_shells": {"Fe 3d": {"electrons_per_atom": 5.6, "centre_eV": -5.74, "lower_mark_eV": -7.1, "upper_mark_eV": -1.9}, "Sn 5s": {"electrons_per_atom": 0.6, "centre_eV": -6.76, "lower_mark_eV": -8.7, "upper_mark_eV": -4.4}, "Sn 5p": {"electrons_per_atom": 0.9, "centre_eV": -4.21, "lower_mark_eV": -6.5, "upper_mark_eV": -2.3}, "Sb 5s": {"electrons_per_atom": 0.7, "centre_eV": -8.31, "lower_mark_eV": -9.0, "upper_mark_eV": -5.7}, "Sb 5p": {"electrons_per_atom": 1.0, "centre_eV": -4.81, "lower_mark_eV": -6.7, "upper_mark_eV": -2.8}, "O 2p": {"electrons_per_atom": 5.1, "centre_eV": -2.67, "lower_mark_eV": -6.1, "upper_mark_eV": -0.7}}, "shares_within_0.3_eV_of_the_valence_band_top_percent": {"O 2p": 93, "Fe 3d": 5, "the rest": 2}, "shares_within_0.3_eV_of_the_conduction_band_bottom_percent": {"Fe 3d": 89, "O 2p": 5, "Sb 5s": 2, "Sn 5s": 1, "the rest": 2}, "shares_of_the_highest_filled_state_percent": {"O 2p": 100}, "shares_of_the_lowest_empty_state_percent": {"Fe 3d": 46, "Sb 5s": 13, "Sn 5s": 12, "O 2p": 8, "the rest": 21}}, "structure": {"cell": {"a": 4.686, "c": 9.366}, "sites": [["Fe", "2a", 0, 0, 0], ["Sn", "2a", 0, 0, 0.3321], ["Sb", "2a", 0, 0, 0.666], ["O", "4c", 0.19, 0.19, 0.8298], ["O", "4c", 0.1994, 0.1994, 0.164], ["O", "4c", 0.195, 0.195, 0.5045]], "relaxed_in": "r²SCAN+U (U = 2.5 eV on Fe)", "starting_structure": "a guess, made by putting other elements into another crystal's structure, and relaxing or resizing it with learned potentials"}, "ground_state": {"method": "r²SCAN+U", "program": "our DFT code", "energy_above_hull_meV_per_atom": 0, "magnetic_order": "antiferromagnetic"}, "run_times": {"this_property": ["Our DFT code, r²SCAN+U single point with density of states (36 atoms, 54 k-points, 432-point k-mesh for the density of states, spin-polarised): 8.3 min on 16 vCPUs (AMD EPYC)."]}}